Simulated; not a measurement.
{"formula": "V5MoSb2", "space_group": "P-4m2", "property": "relaxed structure and formation energy", "method": {"name": "r²SCAN", "program": "dft", "known_error": "On compounds other than oxides and halides in our tests, it missed measured formation enthalpies by 0.06 eV per atom and volumes by 1.6% on average. Its competing phases and elements may have used any of our builds. Put on one zero, their energies agreed within 0.13 meV per atom in nine of ten, but about one magnetic run in fifty ended in another state."}, "notes": ["A learned potential took the relaxation's first steps, and DFT finished it. No distortion of lower symmetry was looked for, except any that an order of spins or orbitals brings, so the crystal may be unstable against one.", "The values with spin–orbit coupling rest on a further run, with no atom moved. All the others leave it out.", "The hull is built from a list of measured and predicted phases of these elements, in the same method. Most of those were relaxed by a learned potential and then loosely by DFT, which in a few left the potential's cell as it was.", "In our tests the cohesive energies of 22 transition metals missed by 0.4 eV per atom on average, and a compound carries its elements' errors in proportion.", "The states at the Fermi level are averaged over about 0.1 eV.", "A label such as V1 counts that element's sites, in the structure's order.", "The formation energy is relative to bcc V, bcc Mo and rhombohedral Sb.", "Our list of phases has no other structure of this formula, so none was compared."], "values": {"formation_energy_eV_per_atom": -0.248, "energy_above_hull_meV_per_atom": 1, "cohesive_energy_eV_per_atom": 4.51, "band_gap_eV": 0.0, "states_at_fermi_level_per_eV_per_atom": 0.49, "unenhanced_sommerfeld_coefficient_mJ_per_K2_per_mol_of_atoms": 1.15, "density_g_per_cm3": 8.21, "volume_Å3_per_atom": 15.02, "magnetic_order": "none", "formation_energy_with_spin_orbit_eV_per_atom": -0.246, "band_gap_with_spin_orbit_eV": 0.0, "states_at_fermi_level_with_spin_orbit_per_eV_per_atom": 0.49, "dimensions_of_bonding": 3, "is_polar": false, "nearest_neighbours_Å": {"V–V": 2.45, "V–Mo": 2.48, "V–Sb": 2.73}, "neighbours": {"V1": "2 Mo at 2.48 Å (180° apart), 4 Sb at 2.73 Å and 8 V at 3.03 Å", "V2": "8 V (2 at 2.45 to 2.47 and 6 at 2.98 to 3.08 Å), 4 Sb (1 at 2.74, 2 at 2.76 and 1 at 2.79 Å) and 2 Mo at 3.00 Å", "Mo": "10 V (2 at 2.48 and 8 at 3.00 Å, the nearest two 180° apart) and 4 Sb at 2.78 Å", "Sb": "10 V at 2.73 to 2.79 Å and 2 Mo at 2.78 Å [icosahedron]"}, "lowest_mixture_of_other_formulas": [{"formula": "V2Sb", "space_group": "I4/mmm", "share_of_atoms": 0.562, "formation_energy_eV_per_atom": -0.277, "structure_is_from": "OQMD"}, {"formula": "V3Sb", "space_group": "Pm-3n", "share_of_atoms": 0.25, "formation_energy_eV_per_atom": -0.278, "structure_is_from": "the Materials Project"}, {"formula": "VMo2", "space_group": "I4/mmm", "share_of_atoms": 0.188, "formation_energy_eV_per_atom": -0.131, "structure_is_from": "Alexandria"}], "energy_above_that_mixture_meV_per_atom": 1}, "structure": {"cell": {"a": 4.923, "c": 4.959}, "sites": [["V", "1a", 0, 0, 0], ["V", "4k", 0.2488, 0.5, 0.2561], ["Mo", "1d", 0, 0, 0.5], ["Sb", "2g", 0, 0.5, 0.7615]], "relaxed_in": "r²SCAN", "before_relaxation": {"source": "a guess, made by putting other elements into another crystal's structure, and relaxing or resizing it with learned potentials", "space_group": "P-4m2", "cell": {"a": 4.93, "c": 4.961}, "sites": [["V", "1a", 0, 0, 0], ["V", "4k", 0.2504, 0.5, 0.2585], ["Mo", "1d", 0, 0, 0.5], ["Sb", "2g", 0, 0.5, 0.7621]]}}, "notes_on_the_results": {"notes": ["The relaxed crystal is itself among the listed phases, one built by analogy with a form of V₅MoGe₂.", "No lower state came from starting with parallel or opposed spins."]}, "run_times": {"relaxation_and_ground_state": ["The learned potential PET-OMat, first guess at the structure, which DFT may not use (8 atoms): 13 s on 4 vCPUs (AMD EPYC).", "r²SCAN single point, 14 runs: from 9 s (8 atoms, 360 k-points, light settings) to 50 s (16 atoms, 180 k-points, spin-polarised, light settings) on 4 vCPUs (AMD EPYC), summing to 6.0 min.", "r²SCAN single point, 4 runs (spin-polarised, light settings): from 17 s (16 atoms, 200 k-points) to 26 s (8 atoms, 360 k-points) on 16 vCPUs (AMD EPYC), summing to 84 s.", "r²SCAN relaxation (8 atoms, 320 k-points, 5 steps): 21 s on 4 vCPUs (AMD EPYC).", "r²SCAN single point with band energies (8 atoms, 360 k-points, bands at 186 k-points): 26 s on 4 vCPUs (AMD EPYC).", "r²SCAN single point with density of states (8 atoms, 216 k-points, 1,728-point k-mesh for the density of states): 22 s on 4 vCPUs (AMD EPYC).", "r²SCAN+SOC single point with density of states (8 atoms, 216 k-points, 1,728-point k-mesh for the density of states): 19 s on 16 vCPUs (AMD EPYC).", "Together these used 57 vCPU-minutes."]}}